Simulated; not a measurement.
{"material": "amorphous Cu₅₉B₂₁Pd₁₃Zr₇", "nominal_atomic_percent": {"B": 21.0, "Cu": 59.0, "Pd": 13.0, "Zr": 7.0}, "how_its_cells_were_made": "The learned potential PET-MAD-S 1.6 cooled 6 melts of about 100 atoms (starting temperature 2800 to 3300 K) at 77 to 90 K/ps, with its pressure corrected to DFT's, to 45% of their starting temperature, and then to 300 K in a few ps. VASP, in r²SCAN at one k-point, without spin, then relaxed each glass's atoms and volume at 0 K. So fast a quench leaves more disorder than a real glass has, and the composition may really crystallise or unmix.", "cell": "Number 5 of 6. One cell's values scatter about the glass's.", "atoms_in_the_cell": {"B": 21, "Cu": 59, "Pd": 13, "Zr": 7}, "structure": {"method": "A learned potential's quench, relaxed in r²SCAN by VASP.", "cubic_cell_side_angstrom": 10.556, "positions_angstrom": {"B": [[9.76, 3.5, 2.97], [2.81, 7.84, 10.24], [1.12, 1.12, 8.25], [2.99, 2.74, 4.5], [7.84, 5.44, 9.66], [0.7, 0.78, 6.65], [5.4, 3.71, 8.37], [8.31, 5.44, 7.94], [2.18, 7.04, 8.91], [9.71, 6.34, 2.98], [5.62, 10.01, 3.44], [4.42, 2.99, 3.29], [4.59, 2.46, 4.95], [0.68, 7.04, 8.13], [0.23, 9.77, 1.33], [3.79, 6.53, 3.14], [1.24, 9.8, 2.83], [4.45, 9.01, 4.1], [1.09, 0.65, 1.88], [9.21, 3.28, 4.64], [8.62, 8.82, 5.09]], "Cu": [[2.57, 6.74, 1.46], [1.67, 6.94, 6.14], [4.52, 2.8, 1.13], [7.24, 10.24, 1.99], [8.12, 2.21, 3.17], [2.51, 9.46, 0.92], [7.6, 9.55, 6.82], [2.53, 1.68, 0.87], [7.72, 8.21, 0.95], [2.45, 4.28, 0.55], [4.01, 4.76, 4.42], [0.51, 2.78, 1.47], [0.42, 7.75, 2.11], [3.81, 5.98, 9.88], [6.17, 5.64, 8.13], [10.41, 7.45, 4.54], [5.83, 5.91, 5.86], [10.35, 4.98, 4.6], [10.05, 5.84, 6.93], [7.87, 2.05, 5.67], [5.84, 4.43, 10.28], [7.94, 7.04, 6.17], [5.49, 0.59, 5.34], [1.87, 4.17, 5.58], [9.26, 1.98, 9.81], [3.63, 3.41, 9.23], [5.32, 0.07, 7.77], [0.98, 5.96, 10.28], [3.95, 7.13, 5.06], [6.23, 8.45, 4.97], [4.13, 4.45, 6.96], [2.63, 8.39, 3.36], [5.88, 6.1, 3.52], [5.59, 1.89, 9.39], [7.55, 10.51, 4.33], [9.48, 0.22, 5.8], [4.35, 8.9, 9.43], [5.86, 1.48, 3.02], [9.8, 0.03, 8.28], [6.43, 3.71, 2.12], [0.52, 5.06, 2.08], [8.04, 4.57, 5.99], [9.02, 10.02, 0.05], [6.04, 7.15, 9.95], [8.68, 3.69, 1.03], [7.62, 1.06, 7.98], [1.89, 6.07, 3.84], [5.88, 8.05, 7.53], [2.46, 3.65, 2.79], [7.18, 1.71, 0.66], [4.46, 5.18, 1.72], [5.74, 2.5, 6.79], [9.79, 4.61, 9.34], [6.27, 3.67, 4.56], [9.51, 1.07, 1.68], [3.8, 6.88, 7.52], [6.82, 5.95, 1.31], [8.19, 4.91, 3.36], [0.73, 0.45, 10.24]], "Pd": [[8.03, 7.51, 3.38], [1.15, 2.84, 9.42], [7.58, 3.49, 8.54], [0.4, 8.42, 10.11], [3.24, 0.71, 9.23], [10.07, 8.46, 6.81], [9.72, 9.71, 3.38], [1.4, 9.87, 5.18], [6.75, 9.73, 9.64], [4.86, 0.25, 0.87], [9.21, 6.21, 0.81], [1.77, 5.03, 7.97], [3.91, 9.35, 6.2]], "Zr": [[10.14, 2.96, 7.05], [1.87, 9.31, 7.97], [2.95, 1.79, 6.68], [8.56, 7.66, 8.89], [5.02, 8.23, 1.76], [0.58, 1.83, 4.18], [3.32, 0.56, 3.36]]}}, "density": {"method": "The volume that VASP's r²SCAN gave after the learned potential's quench.", "known_error": "Against 31 measured amorphous metals it was 3% high on average, and its root-mean-square error in a change was 9%.", "g_per_cm3": 8.47}, "resistivity": {"method": "Calculated by the Kubo–Greenwood formula, in r²SCAN without spin, by our plane-wave PAW DFT code, at 500 eV on a shifted 3×3×3 mesh. The formula's delta function is broadened to a half-width of 0.1 eV at 1/e of its height. The conductivity is averaged over the axes. The structure is VASP's relaxed one, with no thermal motion, so the temperature enters only by the Fermi function. Spin–orbit coupling, localisation beyond the cell, and a real sample's impurities, voids and surfaces are left out.", "known_error": "It narrowly missed our bar on 93 measured amorphous metals with under 40% of Mn, Fe and Co. It was about 10% low on average, and the root-mean-square error of the logarithm was 26% (32% among films), against 53% for one constant. By a split made afterwards, the 71 that are based on transition metals give 21% against 28%, with 83% of clearly different pairs in the right order, where our bar is 85%. All ten that measure over 300 µΩ cm came out at 0.4 to 0.7 of that. Only one of the 93 held nitrogen, and none was a boride or phosphide of an early transition metal.", "at_300_k_microohm_cm": 144.0, "at_other_broadenings_microohm_cm": {"0.05 eV": 159.0, "0.2 eV": 143.0, "0.4 eV": 141.0}, "notes_on_the_results": {"cautions": ["Among the checked alloys that were calculated at 100 to 200 µΩ cm, one constant did as well as this method (22%), so a small difference from another such alloy may not be real."]}}, "density_of_states": {"method": "Our sums over the same levels, in r²SCAN without spin, by our plane-wave PAW DFT code, each broadened by exp(−x²/s²) with s = 0.15 eV, and counting both spins.", "known_error": "It wasn't checked against measurements. A measured Sommerfeld coefficient is larger than the bare one, by the electrons' coupling to vibrations and spins.", "at_the_fermi_level_per_ev_and_atom": 0.32}, "run_times": ["r²SCAN ground state and Kubo–Greenwood sums in our DFT code (100 atoms): 213 s on 16 vCPUs (AMD EPYC)."]}